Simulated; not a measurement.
{"formula": "Ba2ZnAmO6", "space_group": "Fm-3m", "property": "effective masses", "method": {"name": "r²SCAN without spin–orbit coupling or phonons, as the bare bands' conductivity masses, averaged over each edge's carriers at 300 K", "program": "The DFT code and BoltzTraP2 26.3.1"}, "notes": ["The distance to the next band is the least at one k-point, among the states within 0.1 eV of the edge.", "The masses are averaged over magnetic domains.", "The moments are held in their order, which a real crystal may have lost at 300 K. Another order, even of nearly the same energy, can halve or double a heavy mass.", "Values are capped at 50 mₑ. A heavier mass is only rough, and the interpolation's noise can make it far too light.", "In reality an actinide's 5f bands are much changed by spin–orbit coupling and by correlation, which are left out, so the figures for any edge that is made of them are only a rough guide.", "The remaining notes are on the crystal's structure and ground state.", "Nearly all the compounds of Am from which the hull is built are copies of like elements' compounds, so a missing competing phase is likelier than usual.", "A partly filled 5f shell has several states in r²SCAN, and a calculation can end in one that is up to 0.1 eV per atom above the lowest, with another gap and another ranking of the magnetic orders. In our tests against measurement, r²SCAN bound trivalent americium too weakly, by about 0.8 eV for each Am atom, and tetravalent by 0.4. So it can make americium divalent where it really isn't.", "r²SCAN puts the filled 5f levels of americium too high and the empty ones too low, so the real gap may be much wider than r²SCAN's, as it was by 1.5 to 2 eV in our tests of three dioxides.", "r²SCAN can choose the wrong magnetic order, or give one to a crystal that really has none."], "caution": "Some of these results are doubtful; see the notes after them.", "values": {"electron_mass_mₑ": "over 50", "electron_density_of_states_mass_mₑ": 16, "effective_density_of_conduction_states_at_300_K_per_cm3": 1.6e+21, "distance_to_the_next_conduction_band_of_its_spin_eV": 0.75, "hole_mass_mₑ": 6.0, "hole_density_of_states_mass_mₑ": 7.0, "effective_density_of_valence_states_at_300_K_per_cm3": 4.7e+20, "distance_to_the_next_valence_band_of_its_spin_eV": 0.01}, "structure": {"cell": {"a": 8.342}, "sites": [["Ba", "8c", 0.25, 0.25, 0.25], ["Zn", "4a", 0, 0, 0], ["Am", "4b", 0.5, 0.5, 0.5], ["O", "24e", 0.2523, 0, 0]], "relaxed_in": "r²SCAN", "starting_structure": "a guess, made by putting other elements into another crystal's structure, with its cell estimated from like compounds, by learned potentials and a fit to DFT's volumes"}, "ground_state": {"method": "r²SCAN", "program": "dft", "energy_above_hull_meV_per_atom": 0, "magnetic_order": "antiferromagnetic"}, "notes_on_the_results": {"notes": ["Electrons: 51 mₑ in all directions. Their density-of-states mass, with all bands and valleys, is 15.8 mₑ. At the edge's own wavevector, the next band of its spin lies 1.15 eV higher. Among the states within 0.1 eV of the edge, that vertical distance falls to about 0.75 eV.", "The gap of these bands, 0.59 eV, is well under HSE06's, 2.26, so their edges may be other states than the real ones, or have other shapes.", "The magnetic cell is twice as large as the crystal's primitive cell. That folds the bands, so the next band can be the same one, brought from another wavevector.", "The remaining notes are on the crystal's structure and ground state.", "The ground state's moments on americium are the spins alone, without the orbital moments that spin–orbit coupling brings. The real moments on americium, and their order, may be quite different, or they may vanish.", "A distortion to a lower symmetry strains the crystal by up to 0.4% and shifts atoms by up to 0.08 Å, which is averaged out in the structure that is given."], "on_the_method": {"known_error": "We have no test on magnets or on bands as narrow as its electrons' and holes', whose masses depend strongly on the functional, and whose real carriers often hop as small polarons."}}, "run_times": {"this_property": ["r²SCAN single point with band energies, 4 runs (20 atoms, 150 k-points, spin-polarised): from 39 s (bands at 30 k-points) to 2.5 min (bands at 320 k-points) on 16 vCPUs (Intel Xeon), summing to 6.0 min.", "BoltzTraP2, band interpolation and Boltzmann transport (20 atoms, 10 bands, 142 irreducible k-points): 5 s on 4 vCPUs (AMD EPYC).", "Together these used 97 vCPU-minutes."]}}